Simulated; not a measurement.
{"defect": "a dangling bond on Ga, backed by three N", "passivant": "NH₂", "place": "0.6 Å into the GaN from interface 1, the Ga face, (0001), of GaN under SiO₂", "stack": "SiO₂ on the polar faces of GaN", "series": ["one dangling bond's passivants (at H156, a dangling bond on Ga, backed by three N) in a stack of SiO₂ on the polar faces of GaN, by the passivant", "NH₂ on the dangling bonds in a stack of SiO₂ on the polar faces of GaN"], "model": "The clean cell has 266 atoms and is 11.5 × 11.5 Å in the plane. It repeats 12 Å of GaN and 13 Å of amorphous SiO₂, with no vacuum. In the plane the GaN has r²SCAN's lattice constant (a = 3.184 Å). The film is one small, fully bonded network of about 2.3 g/cm³, which stands in for the glass. Interface 1 has 12 Ga–O bonds to the film. Interface 2 has seven N–Si and four N–Ga bonds to the film, with four Ga atoms in the film beside it. Both faces' bonding was chosen by counting electrons, to fill every bond and to offset the crystal's polarisation. The cell has one threefold Ga atom and three threefold O atoms. The cell is one of 48 networks that were annealed by switching bonds under a model of springs, with six H atoms on chosen sorts of site. The learned potential PET-MAD relaxed the lowest, and r²SCAN chose among eight for a low energy, a clean gap, a small field in the channel and a usual density. The cell was aged until 47 anneals and pushes with PET-MAD proposed nothing that r²SCAN put 0.01 eV lower. r²SCAN then relaxed its atoms and its period. A real interface has many local structures, and this is only one.", "method": "Plane-wave PAW DFT in our DFT code, with waves that fade out about a cutoff of 510 eV and end at 561, the one k-point (¼, ¼, ¼) and 0.01 eV of Gaussian smearing. The meta-GGA r²SCAN and the screened hybrid HSE06 each relaxed all the atoms, at a fixed lattice. The learned potential PET-MAD, which knows no charge, relaxed 12 starts of the bare defect and 66 with the passivant, and proposed their forms. Rough neutral single points, and then the relaxed states' orbitals, suggested which charges could be stable with the Fermi level between about -1.0 and 4.8 eV on HSE06's scale below. No charge past ±4 was tried, nor past ±2 in a cell that differs from the clean one only by an O atom or an added H. r²SCAN relaxed the likeliest forms, and any that were built by rule, with the charge +1, 0 or −1 when bare and +2, +1, 0 or −1 with the passivant. In each charge that the passivated one held, it also relaxed any new form among the lowest two that another learned potential found from those forms and 32 or more distortions. For the passivated defect that search had two rounds, whose starts and forms are counted together, repeats included. The second had more and other distortions, and handed up to twice as many forms to r²SCAN. HSE06 relaxed the lowest of them, and further starts. Each charge's lowest state was then solved again with a free spin and a search for lower electronic states. A charge counts only if it stays at the defect, and its periodic images are removed by this study's own solution of Komsa and Pasquarello's model for layered dielectrics. The single points are only of the charges that HSE06 holds. So small a cell can't show a shallow level. A layer's band edges are calculated apart, in the same functional on a k-mesh, and lined up by the potential at its inner atoms. They are the bulk material's, and lack a thin layer's confinement, though a monolayer's are those of the lone sheet. A crystal's have r²SCAN's shift from spin–orbit coupling, which nothing else has, and a glass's lie in the tails of its bands. No energy has vibrations or temperature.", "known_errors": "Against 10 measured activation energies of H₂'s reaction with dangling bonds and of the H's loss, with zero-point terms, HSE06 was 0.35 eV off on average (16% of their size). That missed our marks, but beat predicting no change between like cases. The others' mean misses were: HISS 0.36 eV (17%), r²SCAN 0.39 eV (18%). At the Si and Ge of a channel, its barriers counted from H₂ in the gas were on average 0.33 eV too low (21%), and its energies to free an H atom 0.48 eV too high (18%). Some of the measured barriers count from H₂ dissolved in the oxide, which could move that first error by 0.1 eV (6%) either way. Those are all in Si, SiGe, SiC or SiO₂, and no other material's, passivant's or step's energy was checked. r²SCAN's anharmonic X–H stretches were on average 2.6% from 12 measured ones, some of them on free surfaces. That failed our check, as it did no better between like cases than predicting no change. Against 10 measured levels of dangling bonds at Si and SiC under SiO₂, HSE06 was 0.58 eV off on average (28% of the gap). That failed our check, as it did no better between like cases than predicting no change. On Si its +1/0 levels were on average 0.31 eV too low (28%), and its 0/−1 levels 0.13 eV too high (12%). On SiC those of a C adatom over a second-layer C, which may not be the measured centre, were 2.01 eV too high (62%). On the hollow site, which was tried afterwards, its +1/0 level was 0.43 eV too low (13%), and its 0/−1 level 0.92 eV too high (28%). Against 46 measured levels of main-group defects in bulk crystals, placed in the middle of such stacks' channels, HSE06 gave a value for 43, and was 0.13 eV off on average (7% of the gap). That missed our marks, but beat predicting no change between like cases. Against 24 measured levels of transition metals placed likewise, HSE06 was 0.18 eV off on average (13% of the gap). That passed our check. Against 9 measured levels in insulators, which are less surely assigned, HSE06 gave a value for 7, and was 0.54 eV off on average (8% of the insulator's calculated gap), mostly too low. That missed our marks, but beat predicting no change between like cases. Against 36 measured valence offsets at insulators, HSE06 was 0.73 eV off on average (36% of their size), mostly too low. That missed our marks, but beat predicting no change between like cases. HSE06's isotropic hyperfine couplings were a median of 22% from 9 measured ones. That missed our marks, but beat predicting no change between like cases. This stack's HSE06 barrier for holes from GaN into amorphous SiO₂, at its (0001) face, is 1.16 eV (53%) under the median of 4 laboratories' measurements, which span 1.4 eV. This stack's HSE06 barrier for holes from GaN into amorphous SiO₂, at its (000-1) face, is 1.60 eV (60%) under the median of 2 laboratories' measurements, which span 1.1 eV. This stack's HSE06 barrier for electrons from GaN into amorphous SiO₂, at its (0001) face, is 0.31 eV (11%) over one laboratory's measurement. This stack's HSE06 barrier for electrons from GaN into amorphous SiO₂, at its (000-1) face, is 1.10 eV (52%) over one laboratory's measurement. A 4×4 k-mesh moved r²SCAN's formation energies of seven defects by up to 0.03 eV (about 1%) in a stack on Si that is 12 Å wide, and a Si vacancy's by 0.18 eV (about 5%) in one of 11 Å. The search for forms had one round unless the method says two, and it can miss a lower one, above all in a glass. After one round, a harder search put some charge over 0.1 eV lower in r²SCAN in 18 of 70 random defects, by 0.55 eV on average (19% of those formation energies) and up to 1.3. After two, a third round did so in 8 of 50 others, by 0.47 eV on average (23% of those formation energies) and up to 1.0. A state with fewer than two unpaired electrons had our DFT code's light search for lower electronic states, and its standard one lowered none of 180 such states. In 139 defects, VASP's r²SCAN levels on the same structures differed by 0.02 eV on average (0.8% of the first layer's HSE06 gap). In 73 cases drawn at random, a wider search from another seed found a passivated form over 0.1 eV lower in r²SCAN for 21, by up to 3.44 eV (74% of its binding energy). In 69 cases, VASP's r²SCAN binding energy on the same structures differed by 0.03 eV on average (0.5%).", "notes": ["The stack was built round an H atom at this site, so a larger passivant may have less room than one that was there as the insulator grew.", "In each charge the search preferred forms in which the passivant stays as a cap on that atom. One with other bonds can be lower.", "In HSE06 the passivant isn't only a cap, as it also bonds to other atoms: in charge +2, N122; in charge +1 and 0, Ga136. Such a charge's energies aren't those of one bond.", "Bare: At a level outside the gap of GaN, one of the two charges would in time give its carrier to those bands. It stays at the defect here, since this thin cell's gap is wider or its own atoms hold it.", "With the passivant: The defect may have further levels in its own layer's wider gap, since a charge whose orbital lies in the bands of GaN can't be kept on it here.", "With the passivant: In charge +2 it lies 0.5 Å into the amorphous SiO₂ from interface 1, the Ga face, (0001), of GaN under SiO₂.", "With the passivant: In charge +1 it lies 0.5 Å into the amorphous SiO₂ from interface 1, the Ga face, (0001), of GaN under SiO₂.", "With the passivant: In charge 0 it lies 0.6 Å into the amorphous SiO₂ from interface 1, the Ga face, (0001), of GaN under SiO₂."], "conventions": "Edges, levels and orbitals count from each functional's own valence edge of GaN, where that layer comes nearest to the bare defect. A built-in field makes that edge vary with depth, which moves any energy that changes the charge. A binding energy is what it takes to remove the passivant, and a reaction energy is negative where passivation gives energy off. An energy at an edge or at mid-gap has the Fermi level there in GaN, and each defect in its lowest held charge. Atoms keep their numbers in the clean stack, added ones follow those, and z runs across the layers. Each near atom is at its periodic image nearest the defect, so a bond may cross the cell's edge. An IAO charge is an atom's charge in our DFT code's intrinsic atomic orbitals.", "band_edges_eV": {"HSE06": {"GaN": {"valence": 0.0, "conduction": 3.21}, "amorphous SiO₂": {"valence": -1.03, "conduction": 6.44}}, "HISS": {"GaN": {"valence": 0.0, "conduction": 4.06}, "amorphous SiO₂": {"valence": -1.33, "conduction": 7.21}}, "TASK": {"GaN": {"valence": 0.0, "conduction": 3.11}, "amorphous SiO₂": {"valence": -0.92, "conduction": 7.58}}, "r²SCAN": {"GaN": {"valence": 0.0, "conduction": 2.36}, "amorphous SiO₂": {"valence": -0.76, "conduction": 5.6}}, "G₀W₀ from HSE06, in the bulk crystal, on HSE06's scale, with no like correction to the defect's levels": {"known_error": "G₀W₀'s edges aren't shown to be better than the hybrids'. It has no vertex terms or vibrations, its gap of Si is 1.41 eV, or 26% over the 1.12 measured at room temperature, and a start from r²SCAN made seven crystals' gaps 6 to 15% narrower.", "GaN": {"valence": -0.8, "conduction": 3.11}}}, "binding_energy_eV": {"against a free NH₂ radical": {"with both in charge +1": {"HSE06": 1.01, "HISS": 1.11, "r²SCAN": 1.31}, "with both in charge 0": {"HSE06": 3.73, "HISS": 3.87, "r²SCAN": 3.78}, "at the valence edge": {"HSE06": 2.13, "HISS": 2.57, "r²SCAN": 1.61}, "at mid-gap": {"HSE06": 2.41, "HISS": 2.48, "r²SCAN": 2.73}, "at the conduction edge": {"HSE06": 3.73, "HISS": 3.87, "r²SCAN": 3.78}}}, "reaction_energy_at_mid-gap_eV": {"exchanging atoms with N₂ molecules and H₂ molecules": {"HSE06": -0.92, "HISS": -1.13, "r²SCAN": -1.25}, "from NH₃, giving off 1/2 H₂": {"HSE06": 0.19, "HISS": 0.09, "r²SCAN": -0.26}}, "effect on the gap of GaN": {"bare, it has a deep level in the gap; with the passivant, it has a deep level in the gap": ["HSE06", "HISS", "r²SCAN"], "bare, it has a deep level in the gap; with the passivant, it is neutral across the gap": ["TASK"]}, "lowest_held_charges_as_the_Fermi_level_rises_through_that_gap": {"bare": {"HSE06": ["+1", "0"], "HISS": ["+1", "0"], "TASK": ["+1", "0"], "r²SCAN": ["+1", "0"]}, "passivated": {"HSE06": ["+2", "0"], "HISS": ["+2", "0"], "TASK": ["0"], "r²SCAN": ["+2", "0"]}}, "charge_transition_levels_eV": {"bare": {"+1/0": {"HSE06": 2.93, "HISS": 3.41, "TASK": 2.37, "r²SCAN": 2.23}, "0/−1": {"HSE06": 3.57, "HISS": 4.19, "TASK": 3.29, "r²SCAN": 2.9}}, "passivated": {"+2/+1, which are never the lowest together in HSE06": {"HSE06": 1.12, "HISS": 1.45, "TASK": 0.2, "r²SCAN": 0.3}, "+2/0": {"HSE06": 0.67, "HISS": 1.05, "TASK": -0.11, "r²SCAN": 0.03}, "+1/0, which are never the lowest together in HSE06": {"HSE06": 0.21, "HISS": 0.66, "TASK": -0.42, "r²SCAN": -0.24}}}, "agreement_of_the_functionals": {"spread_of_the_binding_energy_at_mid-gap": "0.32 eV, or 13% of HSE06's binding energy", "all_give_the_reaction_with_the_elements_one_sign": true}, "bare_at_mid-gap_in_HSE06": [{"charge": "+1", "net_spin_moment_mu_B": 0, "atoms": [{"atom": "Ga138", "bonds_angstrom": {"N124": 1.868, "N125": 1.871, "N122": 1.89}, "bond_angles_degrees": [114.3, 116.5, 123.2], "iao_charge": 0.96, "iao_charge_in_the_clean_stack": 0.66}], "largest_move_of_a_host_atom_angstrom": {"within 5 Å": 0.4, "beyond": 0.11}, "included_correction_for_periodic_images_eV": 0.11}], "passivated_in_HSE06": [{"charge": "+2", "net_spin_moment_mu_B": 0, "atoms": [{"atom": "N267", "bonds_angstrom": {"H269": 1.017, "H268": 1.022, "N122": 1.481, "Ga138": 1.91}, "bond_angles_degrees": [81.2, 106.8, 113.4, 114.3, 117.5, 121.8], "iao_charge": -0.41}, {"atom": "H268", "bonds_angstrom": {"N267": 1.022}, "iao_charge": 0.35}, {"atom": "H269", "bonds_angstrom": {"N267": 1.017}, "iao_charge": 0.34}, {"atom": "Ga138", "bonds_angstrom": {"N124": 1.847, "N125": 1.851, "N267": 1.91}, "bond_angles_degrees": [117.4, 118.4, 120.8], "iao_charge": 0.94, "iao_charge_in_the_clean_stack": 0.66}, {"atom": "Ga107", "bonds_angstrom": {"N103": 1.867, "N91": 1.868, "N93": 1.874}, "bond_angles_degrees": [118.4, 118.5, 119.9], "iao_charge": 0.9, "iao_charge_in_the_clean_stack": 0.86}, {"atom": "N122", "bonds_angstrom": {"N267": 1.481, "Ga148": 1.96, "Ga136": 1.982}, "bond_angles_degrees": [111.1, 115.2, 125.2], "iao_charge": -0.59, "iao_charge_in_the_clean_stack": -0.83}], "new_bonds_angstrom": {"N122–N267": 1.48, "Ga138–N267": 1.91, "N267–H268": 1.02, "N267–H269": 1.02}, "broken_bonds_angstrom": {"Ga107–N122": 3.38}, "largest_move_of_a_host_atom_angstrom": {"within 5 Å": 0.83, "beyond": 0.11}, "included_correction_for_periodic_images_eV": 0.4}, {"charge": "+1", "net_spin_moment_mu_B": 1, "atoms": [{"atom": "N267", "bonds_angstrom": {"H268": 1.019, "H269": 1.022, "Ga136": 1.988, "Ga138": 2.098}, "bond_angles_degrees": [101.3, 108.6, 109.4, 109.4, 111.8, 116.1], "iao_charge": -0.75}, {"atom": "H268", "bonds_angstrom": {"N267": 1.019}, "iao_charge": 0.31}, {"atom": "H269", "bonds_angstrom": {"N267": 1.022}, "iao_charge": 0.32}, {"atom": "Ga138", "bonds_angstrom": {"N124": 1.908, "N122": 1.909, "N125": 1.953, "N267": 2.098}, "bond_angles_degrees": [78.6, 101.0, 105.2, 105.7, 119.0, 144.5], "iao_charge": 0.93, "iao_charge_in_the_clean_stack": 0.66}, {"atom": "N122", "bonds_angstrom": {"Ga148": 1.907, "Ga138": 1.909, "Ga107": 1.937}, "bond_angles_degrees": [111.5, 118.0, 120.9], "iao_charge": -0.61, "iao_charge_in_the_clean_stack": -0.83}, {"atom": "Ga136", "bonds_angstrom": {"N121": 1.939, "N129": 1.949, "O153": 1.985, "N267": 1.988}, "bond_angles_degrees": [81.8, 98.9, 111.0, 111.1, 114.1, 138.5], "iao_charge": 0.96, "iao_charge_in_the_clean_stack": 0.96}], "new_bonds_angstrom": {"Ga136–N267": 1.99, "Ga138–N267": 2.1, "N267–H268": 1.02, "N267–H269": 1.02}, "broken_bonds_angstrom": {"N122–Ga136": 2.8}, "largest_move_of_a_host_atom_angstrom": {"within 5 Å": 0.52, "beyond": 0.13}, "hirshfeld_spins": {"N122": 0.71}, "hyperfine_couplings_MHz": [{"atom": "Ga148", "isotope": "Ga-69", "isotropic": -143.5, "principal_values": [-149.6, -143.6, -137.3]}, {"atom": "N122", "isotope": "N-14", "isotropic": 29.7, "principal_values": [-8.5, -8.1, 105.7]}, {"atom": "Ga138", "isotope": "Ga-69", "isotropic": -99.0, "principal_values": [-101.8, -98.9, -96.3]}, {"atom": "Ga107", "isotope": "Ga-69", "isotropic": -93.1, "principal_values": [-98.2, -95.3, -85.7]}], "localised_orbitals": [{"eV": 1.4, "spin": "down", "filling": 0.0, "share_on_the_near_atoms": 0.81, "largest_shares": {"N122": 0.64}}], "included_correction_for_periodic_images_eV": 0.14}, {"charge": "0", "net_spin_moment_mu_B": 0, "atoms": [{"atom": "N267", "bonds_angstrom": {"H269": 1.015, "H268": 1.017, "Ga136": 2.014, "Ga138": 2.076}, "bond_angles_degrees": [90.0, 102.2, 109.2, 110.3, 121.6, 123.1], "iao_charge": -0.77}, {"atom": "H268", "bonds_angstrom": {"N267": 1.017}, "iao_charge": 0.31}, {"atom": "H269", "bonds_angstrom": {"N267": 1.015}, "iao_charge": 0.31}, {"atom": "Ga138", "bonds_angstrom": {"N122": 1.921, "N124": 1.931, "N125": 1.965, "N267": 2.076}, "bond_angles_degrees": [78.0, 103.5, 103.8, 109.2, 115.0, 144.9], "iao_charge": 0.91, "iao_charge_in_the_clean_stack": 0.66}, {"atom": "Ga136", "bonds_angstrom": {"N129": 1.951, "N121": 1.969, "N122": 1.985, "N267": 2.014}, "bond_angles_degrees": [78.0, 97.7, 102.2, 108.4, 117.3, 149.7], "iao_charge": 0.92, "iao_charge_in_the_clean_stack": 0.96}, {"atom": "O153", "bonds_angstrom": {"Si185": 1.626, "Ga150": 1.851}, "bond_angles_degrees": [116.0], "iao_charge": -0.86, "iao_charge_in_the_clean_stack": -0.81}], "new_bonds_angstrom": {"Ga136–N267": 2.01, "Ga138–N267": 2.08, "N267–H268": 1.02, "N267–H269": 1.02}, "broken_bonds_angstrom": {"Ga136–O153": 2.83}, "largest_move_of_a_host_atom_angstrom": {"within 5 Å": 0.49, "beyond": 0.36}, "included_correction_for_periodic_images_eV": 0.0, "near_atoms_angstrom": {"N267": [-0.2, -0.31, 0.05], "H268": [-0.8, 0.27, 0.63], "H269": [0.33, -0.83, 0.74], "Ga138": [0.67, 0.87, -1.42], "Ga136": [-1.3, -1.24, -1.36], "N122": [-1.08, 0.56, -2.14], "O266": [1.55, -0.08, 2.26], "O226": [-0.97, 0.44, 2.72], "N124": [2.06, -0.27, -2.14], "Ga137": [1.82, -2.01, -1.42], "O151": [2.93, -0.9, 0.14], "Si198": [0.54, 1.01, 2.91], "N121": [0.02, -2.62, -1.86], "Ga148": [-2.34, 1.88, -1.57], "O259": [0.81, 2.44, 2.2], "N125": [1.26, 2.68, -1.89], "Si191": [3.02, -0.58, 1.75], "Si189": [-2.56, 0.14, 2.9], "O242": [-3.23, 1.21, 1.9], "O228": [-2.86, -1.37, 2.4], "N129": [-3.04, -1.78, -2.05], "O153": [-2.72, -3.03, 0.31], "Ga107": [-0.98, 0.5, -4.05], "Si185": [-3.72, -2.18, 1.27], "N93": [0.81, 1.01, -4.62], "Ga110": [1.27, 2.75, -3.87], "Ga150": [-3.41, -3.56, -1.32]}}], "hydrogen's_vibrations_in_r²SCAN": {"charge": "0", "stretches_with_only_that_bond's_atoms_moving_per_cm": [{"bond": "N267–H269", "length_angstrom": 1.017, "with_H": {"harmonic": 3473, "anharmonic_fundamental": 3323}, "with_D": {"harmonic": 2538, "anharmonic_fundamental": 2457}}]}, "higher_forms_with_the_passivant": {"charge +1": {"r²SCAN": [{"eV_higher": 0.26, "net_spin_moment_mu_B": 1, "new_bonds_angstrom": {"Ga138–N267": 1.92, "N267–H268": 1.02, "N267–H269": 1.02}}, {"eV_higher": 1.11, "net_spin_moment_mu_B": 1, "new_bonds_angstrom": {"Ga107–Ga138": 2.78, "N122–N267": 1.46, "Ga138–N267": 1.96, "N267–H268": 1.03, "N267–H269": 1.02}, "broken_bonds_angstrom": {"Ga107–N122": 3.45, "N122–Ga138": 2.6}}]}, "charge 0": {"r²SCAN": [{"eV_higher": 0.44, "net_spin_moment_mu_B": 0, "new_bonds_angstrom": {"Ga137–N267": 2.05, "Ga138–N267": 2.05, "N267–H268": 1.02, "N267–H269": 1.01}, "broken_bonds_angstrom": {"Ga137–O151": 2.6}}, {"eV_higher": 0.96, "net_spin_moment_mu_B": 0, "new_bonds_angstrom": {"Ga138–N267": 1.94, "Si198–N267": 2.18, "N267–H268": 1.02, "N267–H269": 1.02}}]}}, "charges_tried_and_not_held_with_the_passivant": {"r²SCAN": {"−1": "the charge or a change of bonds went elsewhere in the stack"}}, "run_times": ["r²SCAN relaxation in our DFT code, 5 runs (265 to 266 atoms): 59 to 323 s each on 16 vCPUs (AMD EPYC, Intel Xeon).", "search of the defect's forms with the learned potential PET-MAD, 3 runs (265 to 268 atoms): 291 to 723 s each on 16 vCPUs (AMD EPYC).", "r²SCAN single point with a search for lower states in our DFT code, 4 runs (265 to 266 atoms): 198 to 337 s each on 16 vCPUs (AMD EPYC).", "r²SCAN rough single points on the proposed forms in our DFT code, 5 runs (265 to 268 atoms): 120 to 414 s each on 16 vCPUs (AMD EPYC, AMD EPYC 9755, Intel Xeon).", "HSE06 relaxation in our DFT code (266 atoms): 371 s on 16 vCPUs (AMD EPYC).", "HSE06 single point with a search for lower states in our DFT code, 3 runs (265 to 266 atoms): 40 to 47 s each on one H200.", "HSE06 relaxation in our DFT code, 3 runs (265 atoms): 16 to 23 s each on one H200.", "HSE06 single point with a search for lower states in our DFT code, 4 runs (265 to 268 atoms): 39 to 51 s each on one H100.", "HISS single point with a search for lower states in our DFT code, 4 runs (265 to 268 atoms): 64 to 67 s each on one H100.", "HISS single point with a search for lower states in our DFT code, 3 runs (265 to 266 atoms): 71 to 97 s each on one H200.", "TASK single point with a search for lower states in our DFT code, 4 runs (265 to 266 atoms): 142 to 316 s each on 16 vCPUs (AMD EPYC).", "r²SCAN relaxation in our DFT code, 29 runs (266 to 268 atoms): 11 to 30 s each on one H100.", "relaxations with a learned potential, and not DFT, 6 runs (268 atoms): 9 to 18 s each on one shared H100.", "r²SCAN single point with a search for lower states in our DFT code, 3 runs (268 atoms): 13 to 16 s each on one H100.", "HSE06 relaxation in our DFT code, 3 runs (268 atoms): 19 to 30 s each on one H100.", "TASK single point with a search for lower states in our DFT code, 3 runs (268 atoms): 13 to 17 s each on one H100.", "r²SCAN displacements of hydrogen in our DFT code (268 atoms): 536 s on 16 vCPUs (AMD EPYC 9755)."]}